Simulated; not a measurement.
{"formula": "FeCr2O4", "space_group": "Cmcm", "property": "magnetic ground state among collinear orders", "method": {"name": "r²SCAN+U (U = 2.5 eV on Fe and 1 eV on Cr)", "program": "dft", "known_error": "On oxides and halides with a U in our tests, it told rightly whether a magnet has a net moment or is an antiferromagnet in 158 of 184, missed measured ordered moments by 0.3 μB on average, and gave an order to 10 of 11 that really have none. Its competing phases and elements may have used one too. Put on one zero, their energies agreed within 0.13 meV per atom in nine of ten, but about one magnetic run in fifty ended in another state."}, "notes": ["The moments are spins alone, and a site's is that within a sphere whose radius is about 0.4 of its atom's shortest bond.", "A label such as O2 counts that element's sites, in the structure's order.", "A real form can lie above another if it is made at high pressure or temperature. DFT can also misrank two forms, as r²SCAN puts rutile above anatase, and hcp Co above bcc.", "In our tests on oxides, the gap in r²SCAN with a U missed measured ones by 0.5 eV on average, and was about as often too wide as too narrow."], "caution": "Some of these results are doubtful; see the notes after them.", "values": {"magnetic_order": "antiferromagnetic", "kind_of_order_is_decided_in_this_method": true, "net_moment_μB_per_formula_unit": 0.0, "site_moments_μB": {"Fe": [3.46, -3.46], "Cr": [2.41, -2.41], "O2": [0.03, -0.03], "O3": [0.05, -0.05]}, "list_of_orders": [{"order": "the ground state's order (spins opposed in none of the Fe–Fe pairs at 2.90 Å, 1/3 of the Cr–Cr pairs at 2.90 Å, none at 3.01 Å, all at 4.11 Å and none of the Cr–Fe pairs at 4.14 Å)", "energy_meV_per_magnetic_atom": -26}, {"order": "spins opposed in all of the Fe–Fe pairs at 2.90 Å, 2/3 of the Cr–Cr pairs at 2.90 Å, half at 3.01 Å, all at 4.11 Å and all of the Cr–Fe pairs at 4.14 Å", "energy_meV_per_magnetic_atom": -21}, {"order": "spins opposed in all of the Fe–Fe pairs at 2.90 Å, all of the Cr–Cr pairs at 2.90 Å, half at 3.01 Å, none at 4.11 Å and all of the Cr–Fe pairs at 4.14 Å", "energy_meV_per_magnetic_atom": -19.4}, {"order": "parallel spins", "energy_meV_per_magnetic_atom": 0}, {"order": "Cr opposed to Fe (spins opposed in none of the Fe–Fe pairs at 2.90 Å, none of the Cr–Cr pairs at 2.90 Å, none at 3.01 Å, none at 4.11 Å and all of the Cr–Fe pairs at 4.14 Å)", "energy_meV_per_magnetic_atom": 16.7}]}, "measured": ["Measured on FeCr2O4 (spinel, Fd-3m): saturation moment per atom 0.11 μB."], "structure": {"cell": {"a": 2.906, "b": 9.5, "c": 9.72}, "sites": [["Fe", "4c", 0, 0.1163, 0.25], ["Cr", "8f", 0, 0.3684, 0.0714], ["O", "4a", 0, 0, 0], ["O", "4c", 0, 0.4619, 0.25], ["O", "8f", 0, 0.2682, 0.6113]], "relaxed_in": "r²SCAN+U (U = 2.5 eV on Fe and 1 eV on Cr)", "starting_structure": "a calculated one from the Materials Project"}, "ground_state": {"method": "r²SCAN+U", "program": "dft", "energy_above_hull_meV_per_atom": 117}, "notes_on_the_results": {"notes": ["By their coarse meshes of k-points, the list's energies can be several meV off.", "The crystal lies 117 meV per atom above another structure of this formula, in space group I4_1/amd.", "Spins are opposed in all of the Cr–Cr pairs at 2.86 Å and in none at 2.91 Å. The spins form (010) layers 2.4 Å apart, two up and two down. The pairs that O bridges at over 140° are Cr–O–Cr at 4.08 Å (180°), all opposed; and Cr–O–Fe at 4.15 Å (154°), all parallel.", "This is the lowest state found from 23 collinear starts. The list's distances and energies, per Fe or Cr atom, are from rougher runs with fewer k-points, on the structure relaxed from parallel spins. With the two compared states relaxed and with the full k-points, this state lies 29 meV per Fe or Cr atom below parallel spins. The list leaves out further states, from −15.2 up.", "The electrons with a U may settle in several states, and this is the lowest that a search found in this cell."]}}